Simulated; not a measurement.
{"formula": "HfNb11", "space_group": "Cmmm", "property": "electric field gradients and quadrupole couplings", "method": {"name": "r²SCAN", "program": "dft", "known_error": "In our tests on 74 crystals, 83 quadrupole couplings of various elements lay typically 10% from the measured ones, and within 25% four times in five, though small ones can be far off."}, "notes": ["The gradients are for atoms at rest. Vzz is the tensor's principal value of largest size. A coupling is the size of eQVzz/h, for the isotope's tabulated quadrupole moment Q (Stone, IAEA, INDC(NDS)-0833, 2021). A site's number counts its element's sites in the structure's order.", "Spin–orbit coupling is left out, which can move the gradients at and beside Hf. In our tests it moved some heavy elements' by next to nothing, and Bi's in Bi₂Se₃ by over half."], "caution": "Some of these results are doubtful; see the notes after them.", "values": {"sites": {"Hf": {"Vzz_1e21_V_per_m2": -2.91, "asymmetry": 0.48, "isotope": "177Hf", "quadrupole_coupling_size_MHz": 237, "highest_NQR_line_MHz": 49.6}, "Nb1": {"Vzz_1e21_V_per_m2": 1.89, "asymmetry": 0.3, "Vzz_axis": "along c", "isotope": "93Nb", "quadrupole_coupling_size_MHz": 14.6, "highest_NQR_line_MHz": 2.42}, "Nb2": {"Vzz_1e21_V_per_m2": 0.91, "asymmetry": 0.47, "Vzz_axis": "along b", "isotope": "93Nb", "quadrupole_coupling_size_MHz": 7.02, "highest_NQR_line_MHz": 1.15}, "Nb3": {"Vzz_1e21_V_per_m2": 0.89, "asymmetry": 0.24, "Vzz_axis": "along b", "isotope": "93Nb", "quadrupole_coupling_size_MHz": 6.9, "highest_NQR_line_MHz": 1.14}, "Nb4": {"Vzz_1e21_V_per_m2": 1.47, "asymmetry": 0.82, "Vzz_axis": "along a", "isotope": "93Nb", "quadrupole_coupling_size_MHz": 11.4, "highest_NQR_line_MHz": 1.79}, "Nb5": {"Vzz_1e21_V_per_m2": 1.63, "asymmetry": 0.6, "Vzz_axis": "along its bonds to Hf and Nb", "isotope": "93Nb", "quadrupole_coupling_size_MHz": 12.6, "highest_NQR_line_MHz": 2.03}}}, "structure": {"cell": {"a": 4.709, "b": 14.047, "c": 6.654}, "sites": [["Hf", "2a", 0, 0, 0], ["Nb", "2d", 0, 0, 0.5], ["Nb", "4i", 0, 0.3354, 0], ["Nb", "4j", 0, 0.3334, 0.5], ["Nb", "4l", 0, 0.5, 0.2627], ["Nb", "8n", 0, 0.172, 0.2517]], "relaxed_in": "r²SCAN", "starting_structure": "a guess, made by putting other elements into another crystal's structure, and relaxing or resizing it with learned potentials"}, "ground_state": {"method": "r²SCAN", "program": "dft", "energy_above_hull_meV_per_atom": 22, "magnetic_order": "none"}, "notes_on_the_results": {"notes": ["At Nb1, a coarser mesh of k-points changes the gradient by 9%.", "At Nb2, a coarser mesh of k-points changes the gradient by 8%.", "At Nb3, a coarser mesh of k-points changes the gradient by 7%.", "At Nb4, a coarser mesh of k-points changes the gradient by 19%.", "By Löwdin's projections, Nb1's d orbitals hold 4.33 electrons, and dxy + dx²−y² − (dxz + dyz)/2 − dz² is +0.02, with z along the axis of Vzz; Nb4's d orbitals hold 4.39 electrons, and dxy + dx²−y² − (dxz + dyz)/2 − dz² is 0.00, with z along the axis of Vzz; Nb5's d orbitals hold 4.34 electrons, and dxy + dx²−y² − (dxz + dyz)/2 − dz² is −0.04, with z along the axis of Vzz. These counts move charge from anions to cations, so they compare only between sites with like neighbours, and to about 0.03 electron. A positive imbalance makes Vzz more positive, but uneven p orbitals, which aren't counted, often outweigh it.", "At Hf, a coarser mesh of k-points may change the gradient by up to a quarter, or by 0.04 × 10²¹ V/m² where it is small.", "Where the asymmetry is near 1, Vzz's sign and axis say little."]}, "run_times": {"this_property": ["r²SCAN single point with electric field gradients, 2 runs (12 atoms): 12 s (432 k-points) and 21 s (900 k-points) on 16 vCPUs (AMD EPYC).", "r²SCAN single point (12 atoms, 432 k-points): 15 s on 16 vCPUs (AMD EPYC).", "Together these used 13 vCPU-minutes."]}}